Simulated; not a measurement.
{"formula": "SnO2", "space_group": "P4_2/mnm", "property": "a dopant's or impurity's charge states, levels and formation energy", "of": {"defect": "interstitial Zn"}, "series": ["Guests between the atoms in SnO2 (P4_2/mnm)", "Zn between the atoms in different crystals"], "results": {"r²SCAN": {"method": {"name": "r²SCAN supercell at one k-point, searched from several starting structures in PBEsol, corrected for its size, and set against HSE06's band edges, with the energies of the states that are stable or nearly so from a larger supercell of 144 atoms", "program": "VASP 6.6.1 for the supercells and the alignment of the band edges, and our DFT code for the host's permittivities, gap in HSE06 and competing phases, with our own scripts for the search, the relaxations and the size correction", "known_error": "As it's run here, against 10 measured levels of interstitials (all in Si or Ge), this method was 0.08 eV off on average, or 7% of the gap (18% at worst), where guessing mid-gap is 27% off. Any that it didn't find in the gap (2) count as at its edge. That passed our mark. The tests of the method as it's run here weren't blind: the calculation, and our rules for which values count, were refined after results on those cases had been seen, though nothing was fitted to them. Formation energies were checked only for 8 interstitial 3d metals in Si, and were 0.43 eV (16%) from measured ones on average, and mostly too low.", "formation_energies": "They are VASP's, all lowered by 0.17 eV, which is our DFT code's difference from it on single points at a charge of +2, each with its own elements. That is because VASP's PAW files here are lighter."}, "values": {"host_band_gap_in_HSE06_eV": 2.85, "stable_charges": [2, 1, 0], "further_charges_may_be_stable": true, "transition_levels": [{"charges": "+2/+1", "rests_on": "a hydrogen-like model with r²SCAN's band mass", "above_valence_band_eV": 2.75, "below_conduction_band_eV": 0.1, "kind": "shallow donor"}, {"charges": "+1/0", "rests_on": "a hydrogen-like model with r²SCAN's band mass", "above_valence_band_eV": 2.83, "below_conduction_band_eV": 0.02, "kind": "shallow donor"}], "formation_energy_with_fermi_level_at_valence_band_top_eV": {"+2": -3.48, "+1": -0.73, "0": 2.1}, "formation_energy_with_fermi_level_in_mid_gap_eV": -0.63, "growth_for_these_energies": {"favours_the_defect": "most", "chemical_potentials_from_elements_at_0_K_eV": {"Zn": -0.48}, "in_equilibrium_with": ["elemental Sn", "solid ZnO from the Materials Project"]}}, "bader_charges": {"method": "Bader's partition of r²SCAN's density in our DFT code, on VASP's structures and spins, in units of e. They are usually much smaller than formal charges.", "by_the_cell's_charge": {"+2": {"guest": 1.29, "nearest_neighbours": [{"element": "O", "count": 6, "mean_charge": -1.3, "in_the_perfect_crystal": -1.31}]}}}, "second_code": {"method": "Our DFT code repeated the stable states in r²SCAN as single points on VASP's structures and spins, with its own PAW files and its own energies of the elements. It then searched each for a lower electronic state, with the spin free and the atoms held. The structures, the band edges, any change in a larger supercell and any hydrogen-like estimate are taken from the first calculation, so those aren't checked.", "formation_energy_from_the_elements_in_mid_gap": {"dft_eV": -1.11, "difference_as_percent": -18.5}, "search_by_charge": {"+2": "It found no state more than 0.05 eV lower."}}}, "HSE06": {"method": {"name": "HSE06 supercell at one k-point, with the atoms relaxed from where r²SCAN left them after a search in PBEsol, and corrected for its size, with r²SCAN's changes of energy in a larger supercell of 144 atoms", "program": "Our DFT code, after the semilocal runs in VASP 6.6.1, with our own scripts for the search, the relaxations and the size correction", "known_error": "As it's run here, against 9 measured levels of interstitials (all in Si or Ge), this method was 0.13 eV off on average, or 12% of the gap (28% at worst), where guessing mid-gap is 26% off. Any that it didn't find in the gap (2) count as at its edge. That missed our pass mark, since it lacked over a fifth of the levels. It gave no value for 1 more. The tests of the method as it's run here weren't blind: the calculation, and our rules for which values count, were refined after results on those cases had been seen, though nothing was fitted to them."}, "values": {"host_band_gap_eV": 2.86, "stable_charges": [2, 1, 0], "further_charges_may_be_stable": true, "transition_levels": [{"charges": "+2/+1", "rests_on": "a hydrogen-like model with r²SCAN's band mass", "above_valence_band_eV": 2.76, "below_conduction_band_eV": 0.1, "kind": "shallow donor"}, {"charges": "+1/0", "rests_on": "a hydrogen-like model with r²SCAN's band mass", "above_valence_band_eV": 2.84, "below_conduction_band_eV": 0.03, "kind": "shallow donor"}]}}, "DD-RSH-CAM": {"method": {"name": "DD-RSH-CAM supercell at one k-point, with the atoms relaxed from where r²SCAN left them after a search in PBEsol, and corrected for its size, with r²SCAN's changes of energy in a larger supercell of 144 atoms", "program": "Our DFT code, after the semilocal runs in VASP 6.6.1, with our own scripts for the search, the relaxations and the size correction", "known_error": "As it's run here, against 9 measured levels of interstitials (all in Si or Ge), this method was 0.23 eV off on average, or 20% of the gap (54% at worst), and mostly too high, where guessing mid-gap is 26% off. Any that it didn't find in the gap (2) count as at its edge. That missed our pass mark, since it lacked over a fifth of the levels. It gave no value for 1 more. The tests of the method as it's run here weren't blind: the calculation, and our rules for which values count, were refined after results on those cases had been seen, though nothing was fitted to them."}, "values": {"host_band_gap_eV": 4.14, "stable_charges": [2, 1, 0], "further_charges_may_be_stable": true, "transition_levels": [{"charges": "+2/+1", "rests_on": "a hydrogen-like model with r²SCAN's band mass", "above_valence_band_eV": 4.04, "below_conduction_band_eV": 0.1, "kind": "shallow donor"}, {"charges": "+1/0", "rests_on": "a hydrogen-like model with r²SCAN's band mass", "above_valence_band_eV": 4.12, "below_conduction_band_eV": 0.03, "kind": "shallow donor"}]}}}, "formation_energy_from_the_elements_in_mid_gap": {"about": "The guest comes from its element at 0 K, and any atom that it replaces returns to its own, so no compound limits their chemical potentials. The Fermi level is in the middle of HSE06's gap, and each method has its own lowest charge there. The elements have r²SCAN's structures and magnetic orders in each method, but for weak moments and moves worth under 0.05 eV, and any change that r²SCAN found in a larger supercell is added in each. Unless it's noted otherwise, the r²SCAN and rev-vdW-DF2 values are VASP's, shifted by our DFT code's difference from it on single points in r²SCAN. The HSE06 value comes from the same code and supercells as its levels, with no dispersion forces. The rev-vdW-DF2 value comes from single points in VASP on r²SCAN's structures and spins, at each charge within 0.5 eV of the lowest in r²SCAN. HSE06's and rev-vdW-DF2's formation energies haven't been checked against measurements.", "r²SCAN": {"program": "VASP, shifted towards our DFT code", "charge": 2, "energy_eV": -1.11}, "HSE06": {"program": "our DFT code", "charge": 2, "energy_eV": -0.97, "by_charge_with_fermi_level_at_valence_band_top_eV": {"+2": -3.84}}, "rev-vdW-DF2": {"program": "VASP, shifted towards our DFT code", "charge": 2, "energy_eV": -0.94}, "agreement": {"on_the_sign": "they agree", "spread_eV": 0.17, "spread_as_percent_of_the_mean_size": 17}}, "explaining_quantities": {"about": "These are for the first supercell, and the charges that came out stable, except those whose energy is only an estimate. Each functional relaxes from the last one's structure, and stops once it's predicted to gain under 8 meV more (16 in r²SCAN, after its first step), so distances may be a few hundredths of an Å off its own minimum, or still the last one's. One k-point can split bonds that should be equal, by as much as 6% for a soft centre in a narrow gap, and so a splitting of that size doesn't show a real distortion. A guest's move off its site may be false too. Orbitals are Kohn–Sham ones at the supercell's one k-point, which misses the band edges, and count from that functional's own valence-band top with no correction for the cell's charge, so they aren't transition levels. The nearest atoms needn't all be bonded.", "host_band_edges_on_r²SCAN's_structure_with_the_mean_potentials_aligned": {"r²SCAN": {"valence_band_top_eV": 0.0, "conduction_band_bottom_eV": 1.8}, "HSE06": {"valence_band_top_eV": -0.92, "conduction_band_bottom_eV": 1.93}}, "host_static_permittivity_in_r²SCAN_principal_values": [9.6, 12.0, 12.0], "r²SCAN": {"moments_and_shares": "within VASP's atomic spheres", "by_charge": {"+2": {"no_atom_moved_in_this_functional": true, "nearest_atoms_Å": {"O": [1.91, 1.91, 2.16, 2.16, 2.22, 2.23]}, "largest_move_of_a_host_atom_Å": 0.29, "the_cell's_moment_μB": 0, "highest_filled_orbital": {"eV": -0.23, "percent_on_the_guest": 6}, "lowest_empty_orbital": {"eV": 2.58, "percent_on_the_guest": 1}}}}, "HSE06": {"moments_and_shares": "Hirshfeld's and Voronoi's, in our DFT code", "by_charge": {"+2": {"nearest_atoms_Å": {"O": [1.9, 1.9, 2.16, 2.16, 2.23, 2.23]}, "largest_move_of_a_host_atom_Å": 0.28, "the_cell's_moment_μB": 0, "highest_filled_orbital": {"eV": -0.24, "percent_on_the_guest": 2}, "lowest_empty_orbital": {"eV": 3.69, "percent_on_the_guest": 1}}}}, "DD-RSH-CAM": {"moments_and_shares": "Hirshfeld's and Voronoi's, in our DFT code", "by_charge": {"+2": {"nearest_atoms_Å": {"O": [1.89, 1.89, 2.16, 2.16, 2.23, 2.23]}, "largest_move_of_a_host_atom_Å": 0.28, "the_cell's_moment_μB": 0, "highest_filled_orbital": {"eV": -0.25, "percent_on_the_guest": 1}, "lowest_empty_orbital": {"eV": 5.03, "percent_on_the_guest": 1}}}}}, "structure": {"host": {"relaxed_in": "r²SCAN", "relaxed_by": "our DFT code", "cell": {"a": 4.759, "c": 3.201}, "sites": [["Sn", "2a", 0, 0, 0], ["O", "4f", 0.3059, 0.3059, 0]], "starting_structure": "a measured one from the Crystallography Open Database"}, "defect_in_r²SCAN": {"supercell_vectors_Å": [[9.519, 0.0, 0.0], [0.0, 9.519, 0.0], [0.0, 0.0, 9.603]], "the_16_nearest_atoms_from_the_guest_by_charge_Å": {"+2": [["O", -1.06, 1.58, 0.05], ["O", 1.05, -1.59, 0.05], ["O", 1.38, 0.85, -1.42], ["O", -1.39, -0.85, -1.42], ["O", 1.38, 0.84, 1.53], ["O", -1.39, -0.84, 1.53], ["Sn", 2.66, -0.06, 0.06], ["Sn", -2.67, 0.06, 0.06], ["Sn", 0.02, 2.5, -1.58], ["Sn", -0.02, -2.5, -1.58], ["Sn", -0.02, -2.48, 1.69], ["Sn", 0.01, 2.48, 1.69], ["O", -0.94, -3.31, 0.06], ["O", 0.93, 3.32, 0.06], ["O", 0.9, -1.47, -3.11], ["O", -0.91, 1.47, -3.11]]}}}, "notes": {"on all the methods": ["Charges from +2 to 0 were calculated, in a supercell of 72 atoms whose images lie 9.5 Å apart. There, at one mean-value k-point, away from Γ, VASP relaxed twelve defect structures with PBEsol, and then, with r²SCAN, the best at each charge that the defect held. A relaxation stops, often at its first step in the second functional, once it is predicted to gain under 4 meV more in the first or 8 meV in the second (16 after its first step), and that gain is counted. One that runs out of steps may have up to 50 meV left. The size correction (after Kumagai and Oba) uses a static permittivity of 9.6 to 12.0 by axis. Of the structures in PBEsol, 4 began from random places, at a charge of +2. Where PBEsol left other forms near the best there, the lowest few were relaxed in r²SCAN too. That stage found no clearly lower state that is counted. Since the first supercell's size can decide between close structures, one more of them, at a charge of +2, was relaxed in r²SCAN in a larger one too. No clearly lower state came of that.", "No run was made at a negative charge, since the search stops where PBEsol shows no level of the defect's own for more electrons, so such a state isn't ruled out.", "Only its likeliest places and some random ones were calculated, so a lower one may have been missed.", "A guest that takes a host atom's site, and leaves that atom between the others, can count as this defect too, but the search often misses such forms. The values aren't compared with those of the two as separate defects, which may cost less.", "Only the nearest neighbours are listed, so longer bonds may be left out.", "Every value leaves out spin–orbit coupling, which in r²SCAN hardly changes the host's gap.", "The host was relaxed with its symmetry kept. On a coarser k-mesh that both codes took, VASP's gap with the supercell's PAW files differs from our DFT code's in HSE06 by −0.016 eV (−0.5%), and in DD-RSH-CAM by −0.038 eV (−0.9%).", "DD-RSH-CAM's share of exact exchange comes from the electronic permittivity in r²SCAN, and wasn't made self-consistent. Fitted to the screening in the random-phase approximation on r²SCAN's bands, its inverse range is 1.46 Å⁻¹.", "The search can still miss a lower structure. In 91 settled defects of a random sample, twelve further random starting structures at each charge that they held lowered the least energy at some Fermi level by over 0.1 eV in 11, in r²SCAN's first supercell. The median of those falls was 0.4 eV (17% of the gap), and the largest 1.9 eV. Counting unstable charges too, 27 of 424 states fell by over 0.1 eV. This record's values include no such further random structures.", "To scale any error here, 0.1 eV is 3.5% of this crystal's gap in HSE06. The tests and other runs of ours that the methods' notes cite mostly used earlier builds of the programs."], "on r²SCAN": ["Aligned by the mean electrostatic potential, HSE06's valence-band top lies 0.92 eV below r²SCAN's, and its conduction-band bottom 0.13 eV above r²SCAN's, whose gap is 1.80 eV with the supercell's settings. Unless it is said below, a deep level stays put while those edges move, so its depth changes by that edge's shift.", "With r²SCAN, VASP also relaxed the states that are stable or nearly so in a larger supercell, of 144 atoms whose images lie 13.5 Å apart, and corrected them likewise. That changed their energies by +0.04 eV at +2. The results include those changes, while the structures are the first cell's. Any other charge takes the change of the nearest one that was repeated. Counting from the valence-band top, the first cell alone gave (+2/+1) shallow, about 0.099 eV from the conduction-band bottom by a hydrogen-like model; (+1/0) shallow, about 0.025 eV from the conduction-band bottom by a hydrogen-like model.", "The level (+2/+1) is shallow: no deeper state of its electron was found by a search that began in PBEsol, and a hydrogen-like model with a calculated band mass of 0.22 free-electron masses binds it by roughly 0.099 eV. The level (+1/0) is shallow: no deeper state of its electron was found by a search that began in PBEsol, and a hydrogen-like model with a calculated band mass of 0.22 free-electron masses binds it by roughly 0.025 eV.", "At a charge of +2, it has 6 O at 1.91 to 2.23 Å.", "From its element at 0 K, whatever else that would form, it costs 0.48 eV less.", "O₂ is taken as no richer than at 1000 K and 1 bar, and all else is at 0 K. With the Fermi level less than 1.74 eV above the valence-band top its energy is below zero, so it would form until it had pushed the Fermi level back.", "HSE06 often makes so wide a gap too narrow, by a few tenths of an eV or, in the widest, by over 2 eV, so levels may lie further from one edge or both than is given, and one just inside the true gap may be missed. The edges' error also passes into the formation energies of charged states, and of those with a shallow or localised carrier.", "The chemical potentials rest on energies at 0 K in r²SCAN, by our DFT code, of the elements, the host and any competing phases, each relaxed within its symmetry and searched for lower magnetic states in small cells. Those phases were picked from lists of known and predicted crystals by earlier calculations and learned potentials' estimates, so one may have been missed. Unmeasured cells that seem to be only the host with a little of the guest weren't counted."], "on HSE06": ["Our DFT code then relaxed the perfect cell and two of the defect's structures in HSE06, on the same lattice. The perfect cell's atoms hardly moved. The valence-band top and the gap of 2.86 eV are HSE06's by our DFT code for the crystal's own cell, whose atoms were relaxed likewise, but on a k-mesh and with its symmetry kept. That widened the gap by 0.01 eV.", "At each structure's end our DFT code searched for a lower electronic state, with the net spin free. The atoms were held in that search, so it can miss a state that is lower only once they have moved. For the states that count it found none more than 0.03 eV lower.", "With r²SCAN, VASP also relaxed the states that are stable or nearly so in a larger supercell, of 144 atoms whose images lie 13.5 Å apart, and corrected them likewise. That changed their energies by +0.04 eV at +2. HSE06 wasn't run in that cell, and its energies at those charges are given the same changes. Any other charge takes the change of the nearest one that was repeated.", "As the Fermi level rises through the gap, the defect's charge goes from +2 to +1, then 0. (+2/+1) is shallow: no deeper state of its electron was found, and a hydrogen-like model with a calculated band mass of 0.22 free-electron masses binds it by roughly 0.099 eV. (+1/0) is shallow: no deeper state of its electron was found, and a hydrogen-like model with a calculated band mass of 0.22 free-electron masses binds it by roughly 0.025 eV. No negative state was found to be stable in the gap.", "Counting from the valence-band top, the study from r²SCAN's energies, in HSE06's gap of 2.85 eV on r²SCAN's structure, has (+2/+1) shallow, about 0.099 eV from the conduction-band bottom by a hydrogen-like model; (+1/0) shallow, about 0.025 eV from the conduction-band bottom by a hydrogen-like model.", "At a charge of +2, it has 6 O at 1.90 to 2.23 Å.", "In HSE06 some of the charge is in a band at a charge of +1, so that state is left out.", "The defect's own relaxation in HSE06 gained 0.01 eV at +2.", "These further numbers aren't settled. A state at a charge of +1 isn't counted, since some of the charge is in a band. If it is counted, then by HSE06's own states, at +2 and +1, (+2/+1) lies 0.34 eV inside the conduction band. The energy of so spread an electron depends on the cell. At its one k-point, the perfect crystal's lowest empty level lies 1.00 eV above the conduction-band bottom, and the electron gains up to 0.15 eV by exchange with itself.", "A shallow level's depth isn't the hybrid's own, since the model takes the mass and permittivity that the study in r²SCAN used. HSE06 often makes so wide a gap too narrow, by a few tenths of an eV or, in the widest, by over 2 eV, so levels may lie further from one edge or both than is given, and one just inside the true gap may be missed."], "on DD-RSH-CAM": ["Our DFT code then relaxed the perfect cell and two of the defect's structures in DD-RSH-CAM, on the same lattice. The perfect cell's atoms moved by up to 0.01 Å, which gained 0.02 eV, and the defect's structures were given the same moves beforehand. The valence-band top and the gap of 4.14 eV are DD-RSH-CAM's by our DFT code for the crystal's own cell, whose atoms were relaxed likewise, but on a k-mesh and with its symmetry kept. That widened the gap by 0.02 eV. DD-RSH-CAM's share of exact exchange falls from 100% at short range to 24% at long range, which is the inverse of the crystal's electronic permittivity, and is half way between at 0.3 Å.", "At each structure's end our DFT code searched for a lower electronic state, with the net spin free. The atoms were held in that search, so it can miss a state that is lower only once they have moved. For the states that count it found none more than 0.03 eV lower.", "With r²SCAN, VASP also relaxed the states that are stable or nearly so in a larger supercell, of 144 atoms whose images lie 13.5 Å apart, and corrected them likewise. That changed their energies by +0.04 eV at +2. DD-RSH-CAM wasn't run in that cell, and its energies at those charges are given the same changes. Any other charge takes the change of the nearest one that was repeated.", "As the Fermi level rises through the gap, the defect's charge goes from +2 to +1, then 0. (+2/+1) is shallow: no deeper state of its electron was found, and a hydrogen-like model with a calculated band mass of 0.22 free-electron masses binds it by roughly 0.099 eV. (+1/0) is shallow: no deeper state of its electron was found, and a hydrogen-like model with a calculated band mass of 0.22 free-electron masses binds it by roughly 0.025 eV. No negative state was found to be stable in the gap.", "Counting from the valence-band top, the study from r²SCAN's energies, in HSE06's gap of 2.9 eV, has (+2/+1) shallow, about 0.099 eV from the conduction-band bottom by a hydrogen-like model; (+1/0) shallow, about 0.025 eV from the conduction-band bottom by a hydrogen-like model.", "At a charge of +2, it has 6 O at 1.89 to 2.23 Å.", "In DD-RSH-CAM some of the charge is in a band at a charge of +1, so that state is left out.", "The defect's own relaxation in DD-RSH-CAM gained 0.03 eV at +2.", "These further numbers aren't settled. A state at a charge of +1 isn't counted, since some of the charge is in a band. If it is counted, then by DD-RSH-CAM's own states, at +2 and +1, (+2/+1) lies 0.08 eV inside the conduction band. The energy of so spread an electron depends on the cell. At its one k-point, the perfect crystal's lowest empty level lies 1.07 eV above the conduction-band bottom, and the electron gains up to 0.45 eV by exchange with itself.", "A shallow level's depth isn't the hybrid's own, since the model takes the mass and permittivity that the study in r²SCAN used. In our tests on oxides of Zn, Cd or main-group metals, DD-RSH-CAM's gap was usually wider than the measured one, in nine of them by 0.7 eV on average. So this gap may be too wide, and levels may lie nearer one edge or both than is given."]}, "run_times": ["HSE06 single point, with a search for lower states, in our DFT code (72 atoms): 282 s on 8 vCPUs (AMD EPYC).", "HSE06 relaxation, with a search for lower states, in our DFT code, 3 runs (72 to 73 atoms): 135 to 794 s each on 8 vCPUs (AMD EPYC, Intel Xeon).", "HSE06 band edges of the host in our DFT code (6 atoms): 7 s on 16 vCPUs (AMD EPYC).", "HSE06 relaxation of the host's own cell in our DFT code (6 atoms): 16 s on 8 vCPUs (AMD EPYC).", "HSE06 band edges of the host in our DFT code (6 atoms): 15 s on 8 vCPUs (AMD EPYC).", "DD-RSH-CAM single point, with a search for lower states, in our DFT code (72 atoms): 334 s on 8 vCPUs (AMD EPYC).", "DD-RSH-CAM relaxation, with a search for lower states, in our DFT code, 3 runs (72 to 73 atoms): 217 to 789 s each on 8 vCPUs (AMD EPYC, Intel Xeon).", "DD-RSH-CAM band edges of the host in our DFT code (6 atoms): 11 s on 16 vCPUs (AMD EPYC).", "DD-RSH-CAM relaxation of the host's own cell in our DFT code (6 atoms): 16 s on 8 vCPUs (AMD EPYC).", "DD-RSH-CAM band edges of the host in our DFT code (6 atoms): 15 s on 8 vCPUs (AMD EPYC).", "HSE06 single point of a reference in our DFT code (2 atoms): 28 s on 8 vCPUs (AMD EPYC).", "r²SCAN single point, with a search for lower states, in our DFT code, 2 runs (72 to 73 atoms): 32 to 43 s each on 8 vCPUs (AMD EPYC).", "r²SCAN single point of a reference in our DFT code (2 atoms): 6 s on 8 vCPUs (AMD EPYC)."]}